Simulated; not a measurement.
{"formula": "SrZnAs2O7", "space_group": "P2_1/c", "property": "spin–orbit splittings at the band edges", "method": {"name": "r²SCAN with spin–orbit coupling", "program": "dft", "known_error": "In our tests on 11 semiconductors with no atom heavier than tellurium, r²SCAN's split-off energies were typically 5% under the measured ones (in Carrier and Wei, arXiv:cond-mat/0403409), while its gaps are usually too narrow, and its spin splittings have had only one test against measurement (Sakano et al., arXiv:1205.3005)."}, "notes": ["The bands, and so the gap, were made self-consistent with spin–orbit coupling, with no atom moved.", "The crystal has an inversion, which with time reversal keeps every level twofold, so no band's spins are split.", "The remaining notes are on the crystal's structure and ground state.", "The gap in r²SCAN is typically 20 to 30% too narrow, by our tests."], "structure": {"cell": {"a": 5.528, "b": 8.341, "c": 14.142, "beta": 111.89}, "sites": [["Sr", "4e", 0.0098, 0.17, 0.2185], ["Zn", "4e", 0.2719, 0.6437, 0.6099], ["As", "4e", 0.3417, 0.1941, 0.0142], ["As", "4e", 0.4166, 0.0233, 0.6616], ["O", "4e", 0.0979, 0.1725, 0.9009], ["O", "4e", 0.1737, 0.0463, 0.7023], ["O", "4e", 0.279, 0.0984, 0.1076], ["O", "4e", 0.3086, 0.6178, 0.7661], ["O", "4e", 0.3172, 0.1005, 0.5376], ["O", "4e", 0.3516, 0.6551, 0.4757], ["O", "4e", 0.4984, 0.1669, 0.3472]], "relaxed_in": "r²SCAN", "starting_structure": "a calculated one from the Materials Cloud three-dimensional crystals database, as copied in the data set Massive Atomic Diversity"}, "values": {"r²SCAN_gap_without_the_coupling_eV": 3.79, "r²SCAN_gap_with_the_coupling_eV": 3.79, "valence_top_at": "Γ", "conduction_bottom_at": "Γ", "valence_spin_splitting_meV": 0, "valence_spin_splitting_coefficient_α_eV_Å": 0, "conduction_spin_splitting_meV": 0, "conduction_spin_splitting_coefficient_α_eV_Å": 0}, "ground_state": {"method": "r²SCAN", "program": "dft", "energy_above_hull_meV_per_atom": 0, "magnetic_order": "none"}, "notes_on_the_results": {"notes": ["Without the coupling, neither edge is a threefold level that lies clear of the other bands, so no split-off energy is given."]}, "run_times": {"this_property": ["r²SCAN+SOC single point with band energies (44 atoms, 16 k-points, with a search for the band edges over many further k-points): 55 s on 16 vCPUs (AMD EPYC)."]}}